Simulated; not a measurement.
{"formula": "Ba3In2Se6", "space_group": "C2/c", "property": "refractive index and optical absorption", "method": {"name": "r²SCAN+rVV10 by independent particles, moved to HSE06's gap, without excitons, local fields, phonons or spin–orbit coupling", "program": "dft", "known_error": "In our tests on 54 crystals with direct gaps over 1.2 eV, it missed the refractive index measured below the gap by 3% on average, while Abbe numbers were about a quarter too high, and absorption near the edge was often only half the measured."}, "notes": ["The onsets share the error of HSE06's gap. In our tests on 150 semiconductors to which it gave 1 to 4 eV, HSE06 missed the measured gap by 0.3 eV on average, and was up to about 1 eV too narrow in ionic ones.", "The remaining notes are on the crystal's structure and ground state.", "The gap in r²SCAN+rVV10 is typically 20 to 30% too narrow, by our tests."], "structure": {"cell": {"a": 9.678, "b": 15.28, "c": 9.442, "beta": 90.11}, "sites": [["Ba", "4e", 0, 0.0408, 0.25], ["Ba", "8f", 0.0881, 0.3614, 0.0064], ["In", "8f", 0.18, 0.1597, 0.5868], ["Se", "8f", 0.0781, 0.1382, 0.9531], ["Se", "8f", 0.1697, 0.462, 0.3181], ["Se", "8f", 0.2199, 0.3172, 0.6776]], "relaxed_in": "r²SCAN+rVV10", "starting_structure": "a guess, made by putting other elements into a known structure and scaling its cell"}, "values": {"refractive_index_at_long_wavelengths": 2.41, "electronic_permittivity": 5.8, "refractive_index_at_589_nm": 2.58, "refractive_index_at_589_nm_by_polarisation": {"at 10° from c": 2.52, "along b": 2.61, "at 10° from a": 2.61}, "birefringence_at_long_wavelengths": 0.079, "birefringence_at_589_nm": 0.097, "abbe_number": 9.7, "onset_of_direct_absorption_at_1_per_μm_eV": 2.93, "onset_above_band_gap_eV": 0.14, "onset_of_direct_absorption_at_10_per_μm_eV": 3.34, "direct_absorption_at_589_nm_per_μm": 0, "efficiency_of_an_ideal_solar_cell_0.5_μm_thick_by_direct_absorption_percent": 5.7}, "ground_state": {"method": "r²SCAN+rVV10", "program": "dft", "energy_above_hull_meV_per_atom": 36, "magnetic_order": "none"}, "notes_on_the_results": {"notes": ["Every transition is moved up by 0.44 eV, which makes the least direct gap 2.79 eV, as in HSE06. That is also its band gap.", "The transition across r²SCAN+rVV10's least direct gap, at Γ, is allowed: its Kane energy 2|p|²/m is 2.09 eV, as a mean over polarisations.", "Some polarisation reaches 1 per μm at 2.81 eV, and at 3.02 eV all of them do, a spread of 0.21 eV. The first polarisation lies perpendicular to the ab plane and the last along b, 90° apart.", "Up to 10 eV, the mean ε₂, smoothed by 0.1 eV, has a peak of 9.7 at 5.8 eV.", "Sunlight (AM1.5G) offers 3.2 mA/cm² above the band gap of 2.79 eV, of which a film 500 nm thick on a mirror, with no reflection at its front, absorbs 2.5. With only the radiative loss of a perfect absorber with that gap, a film's efficiency would be 5.7%.", "Spin–orbit coupling, which is left out, narrows the band gap by 0.09 eV, and may move the onsets by as much. The Abbe number would be lower, with the edge so near to blue light."]}, "run_times": {"this_property": ["HSE06 single point with band energies (22 atoms, 3×3×3 k-mesh, bands at 6 k-points): 45 s on 32 vCPUs (AMD EPYC).", "r²SCAN+rVV10 single point with independent-particle optics (22 atoms, 3×3×3 k-mesh, 303 bands, k·p interpolation between the k-points): 52 s on 16 vCPUs (AMD EPYC).", "r²SCAN+rVV10 single point with independent-particle optics (22 atoms, 3×3×3 k-mesh, 1 k-point for the optics, 73 empty bands): 31 s on 16 vCPUs (AMD EPYC).", "Together these used 46 vCPU-minutes."]}}